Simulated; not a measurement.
{"formula": "HfOs", "space_group": "Pm-3m", "property": "Seebeck coefficient against doping and temperature", "of": {"carriers": "electrons"}, "method": {"name": "Boltzmann equation at a constant relaxation time, on HSE06's bands with spin–orbit coupling, as our own script fitted them to its levels and r²SCAN's", "program": "The DFT code and BoltzTraP2 26.3.1", "known_error": "In our tests on five undoped semimetals at 300 K, it had the wrong sign in two, and missed the measured coefficients by 8 to 79 μV/K, while it gave another, Fe₂VAl, a false gap of about 1 eV. In later tests with the DFT code on ScAs and WSi₂, whose bands overlap by over 1 eV, it had the right signs, and missed their small coefficients by up to 7 μV/K. Our only test on a doped crystal whose bands overlap by over 0.1 eV in r²SCAN was Cu₃SbSe₄, which is really a semiconductor, and there it missed measured coefficients by up to 370 μV/K."}, "notes": ["Each mass is that of one parabolic band with as many electrons and the same conductivity or Seebeck coefficient. Those are of the electrons alone, and count the undoped crystal's own among them.", "While one sign of carrier conducts, the coefficient depends on how the relaxation time changes with energy, and not on its length. The second set of values has scattering in proportion to the density of states, which in doped crystals missed measurements by more, nearly always falling short, and sometimes had the wrong sign. Among undoped semimetals it had the measured sign in CoSi, NbP, NbAs, TaAs and ScAs, but on r²SCAN's bands not in Fe₂VAl.", "Doping only moves the Fermi level in the static crystal's bands, which is crude at 10²¹ per cm³. Phonon drag and polarons are left out, and whether the crystal can be so doped or so heated isn't calculated."], "caution": "Some of these results are doubtful; see the notes after them.", "values": {"net_doping_per_cm3": [1e+18, 1e+19, 1e+20, 1e+21], "seebeck_coefficient_microvolt_per_K": {"300 K": [6, 6, 6, 3], "600 K": [12, 12, 12, 6], "900 K": [18, 18, 17, 8]}, "seebeck_coefficient_with_scattering_by_density_of_states_microvolt_per_K": {"300 K": [3, 3, 3, 1], "600 K": [6, 6, 6, 2], "900 K": [9, 9, 8, 2]}, "conductivity_over_relaxation_time_1e18_per_ohm_m_s": {"300 K": [190, 190, 190, 170], "600 K": [200, 200, 190, 170], "900 K": [200, 200, 190, 180]}, "undoped_seebeck_coefficient_microvolt_per_K": {"300 K": 6, "600 K": 12, "900 K": 18}, "undoped_seebeck_coefficient_with_scattering_by_density_of_states_microvolt_per_K": {"300 K": 3, "600 K": 6, "900 K": 9}, "undoped_conductivity_over_relaxation_time_1e18_per_ohm_m_s": {"300 K": 190, "600 K": 200, "900 K": 200}, "undoped_carriers_of_each_sign_per_cm3": {"300 K": 8.1e+20, "600 K": 8.2e+20, "900 K": 8.5e+20}, "fermi_level_above_the_conduction_band_bottom_eV": {"300 K": [0.61, 0.61, 0.62, 0.8], "600 K": [0.61, 0.61, 0.63, 0.8], "900 K": [0.61, 0.61, 0.63, 0.8]}, "conductivity_mass_in_electron_masses": {"300 K": [0.3, 0.3, 0.3, 0.33], "600 K": [0.3, 0.3, 0.31, 0.33], "900 K": [0.31, 0.31, 0.31, 0.34]}, "seebeck_mass_in_electron_masses": {"300 K": [0.52, 0.52, 0.53, 0.54], "600 K": [0.53, 0.53, 0.53, 0.54], "900 K": [0.53, 0.53, 0.53, 0.54]}, "overlap_of_these_bands_eV": 1.1}, "structure": {"cell": {"a": 3.244}, "sites": [["Hf", "1a", 0, 0, 0], ["Os", "1b", 0.5, 0.5, 0.5]], "relaxed_in": "r²SCAN", "starting_structure": "a measured one from the Crystallography Open Database"}, "ground_state": {"method": "r²SCAN", "program": "dft", "energy_above_hull_meV_per_atom": 0, "magnetic_order": "none"}, "notes_on_the_results": {"notes": ["The bands are r²SCAN's, corrected by a fit to HSE06's own levels at 87 k-points. Near the edges the fit misses a point that is left out of it by about 16 meV, on average.", "The bands have an overlap of 1.10 eV, against an overlap of 1.31 eV in r²SCAN with spin–orbit coupling. A narrow gap or an overlap can change much with the method, and these results with it.", "Within 0.3 eV of their bottom, the conduction bands have minima at X (3 valleys). Valleys with a barrier of under 15 meV between them count as one.", "BoltzTraP2 interpolated the bands from 612 k-points that symmetry leaves distinct, and misses further points in and around the overlap by about 1 meV.", "If the real crystal has a gap, even HSE06 may leave it too narrow or closed, since the structure was relaxed without one, which can move the bonds that set it.", "The undoped crystal's own electrons and holes change the coefficient by 10 μV/K or more up to 10²¹ per cm³ at 300 K, up to 10²¹ at 600 K and up to 10²¹ at 900 K, and the second set's often at heavier doping and lower temperature too. Those values, of which some even have their sign reversed, hang on the overlap, and on giving electrons and holes the same relaxation time.", "The undoped values hang on the overlap, and the coefficient above all on the assumption that electrons and holes have the same relaxation time.", "No doping that was calculated gives the coefficient the carriers' own sign, so they have no power factor."]}, "run_times": {"this_property": ["r²SCAN+SOC single point with band energies, 7 runs (2 atoms, 1,458 k-points): from 5 s (bands at 35 k-points) to 17 s (bands at 55 k-points) on 4 vCPUs, summing to 75 s.", "Gaussian-process model of a hybrid's correction to the bands, 4 runs: 2 to 3 s each on 4 vCPUs (AMD EPYC), summing to 11 s.", "HSE06+SOC single point with band energies, 3 runs (2 atoms, 256 k-points, light settings): from 2.1 min to 2.5 min (both of those: bands at 20 k-points) on 16 vCPUs (AMD EPYC 9R45), summing to 7.0 min.", "BoltzTraP2, band interpolation and Boltzmann transport (2 atoms, 5 bands, 612 irreducible k-points): 64 s on 4 vCPUs (AMD EPYC).", "BoltzTraP2, band interpolation and search for valleys (2 atoms, 5 bands, 612 irreducible k-points): 57 s on 4 vCPUs (AMD EPYC).", "Together these used 2.1 vCPU-hours."]}}